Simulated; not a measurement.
{"formula": "Zn2GaCr3Te8", "space_group": "R-3m", "property": "surface energy and work function", "of": {"face": "(0 1 -1 2)", "termination": "half a plane of Cr2Te4, with Zn at 1.45 Å beneath it as cut"}, "method": {"name": "r²SCAN+rVV10 on a slab", "program": "dft", "known_error": "In our r²SCAN tests on four faces of Fe and Ni, work functions were 0.25 to 1.0 eV too low, and Fe's mean surface energy matched measurement; other magnets' are untested."}, "notes": ["The slab was started in the crystal's magnetic order, and no other was tried at the face.", "The surface stress is rough: in our test on one face of a metal, it went from 0.8 to 1.9 N/m with the mesh and the thickness.", "The moments are sizes, for each element's outermost atoms, however deep those lie. Each is within a sphere whose radius is about 0.4 of its atom's shortest bond, so a change in that bond at the face changes the value by that alone.", "The cut leaves half of one plane on each side, and a face that ends in a whole plane can have very different values.", "The cut breaks 4.6 Cr–Te (2.73 to 2.76 Å), 3.1 Zn–Te (2.63 to 2.66 Å) and 1.5 Ga–Te (2.79 Å) bonds per nm², for the two new faces together.", "The slab is bare and stoichiometric. A learned potential (PET-OMat) chose its cut and starting positions, from which r²SCAN+rVV10 relaxed it. A reconstruction may have been missed, and no other thickness was tried.", "The values leave out spin–orbit coupling.", "The remaining notes are on the crystal's structure and ground state.", "The ground state's band edges weren't searched for again with spin–orbit coupling, so its gap with that may be too wide. The ground state's two gaps alone don't show whether spin–orbit coupling has inverted the bands.", "r²SCAN+rVV10 can give a metal moments that are too large, or that the real one lacks, and can choose the wrong order."], "caution": "The crystal's structure or ground state is in some doubt; see the notes after the results.", "structure": {"cell": {"a": 8.078, "c": 19.641}, "sites": [["Zn", "6c", 0, 0, 0.377], ["Ga", "3a", 0, 0, 0], ["Cr", "9d", 0.5, 0, 0.5], ["Te", "6c", 0, 0, 0.2417], ["Te", "18h", 0.156, 0.844, 0.0884]], "relaxed_in": "r²SCAN+rVV10", "starting_structure": "a calculated one, made by putting other elements into a structure from the Materials Project or the Crystallography Open Database and relaxing it with the learned potential PET-OMat", "slab": {"atoms": 56, "thickness_A": 11.4, "surface_cell": {"a": 8.08, "b": 16.08, "gamma": 90.0}}}, "values": {"surface_energy_J_per_m2": 0.55, "work_function_eV": 5.0, "tensile_surface_stress_averaged_over_directions_N_per_m": 0.4, "outer_atoms_move_out_from_slab_middle_A": {"Te": {"least": -0.07, "greatest": 0.19}, "Cr": -0.22}, "moment_within_spheres_of_topmost_atoms_μB": {"Cr": 3.18}, "their_moment_within_spheres_in_the_crystal_μB": {"Cr": 3.12}}, "ground_state": {"method": "r²SCAN+rVV10", "program": "dft", "energy_above_hull_meV_per_atom": 37, "magnetic_order": "antiferromagnetic"}, "notes_on_the_results": {"notes": ["The remaining notes are on the crystal's structure and ground state.", "The ground state's bands, in r²SCAN+rVV10, touch or overlap only slightly, and that functional can close a real gap."]}, "run_times": {"this_property": ["The learned potential PET-OMat, first guess at the structure, which DFT may not use (28 atoms): 7 s on 4 vCPUs (AMD EPYC).", "The learned potential PET-OMat, screening and relaxations of candidate slabs, 3 runs (at most 96 atoms): from 67 s (1 face) to 3.3 min (9 faces) on 16 vCPUs, summing to 5.8 min.", "r²SCAN+rVV10 relaxation in a fixed cell, 5 runs (spin-polarised, cell with vacuum): from 29 s (28 atoms, 25 k-points, 4 steps) to 23 min (56 atoms, 15 k-points, 9 steps) on 16 vCPUs, summing to 36 min.", "r²SCAN+rVV10 single point, 9 runs (spin-polarised): from 32 s (28 atoms, 49 k-points, cell with vacuum) to 7.7 min (56 atoms, 28 k-points, cell with vacuum) on 16 vCPUs, summing to 25 min.", "Together these used 18 vCPU-hours.", "These runs were for 5 cuts of its faces together."]}}